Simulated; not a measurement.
{"formula": "SrLaCoFeO6", "space_group": "Cm", "property": "electric field gradients and quadrupole couplings", "method": {"name": "r²SCAN+U (U = 2.3 eV on Co and 2.5 eV on Fe)", "program": "dft", "known_error": "In our tests on 74 crystals, none a known magnet or with a U, 83 quadrupole couplings lay typically 10% from the measured ones, but small ones can be far off, and in four salts with nearly degenerate d orbitals Fe's Mössbauer splittings were mostly 1.6 to 3 times too large."}, "notes": ["The gradients are for atoms at rest. Vzz is the tensor's principal value of largest size. A coupling is the size of eQVzz/h, for the isotope's tabulated quadrupole moment Q (Stone, IAEA, INDC(NDS)-0833, 2021). A site's number counts its element's sites in the structure's order.", "The gradients are those of the magnetic state, whose order, uneven filling of the orbitals or slight distortion can give a site a gradient or an asymmetry that the structure's symmetry forbids. Where it makes a site's atoms differ, the largest is given. An NQR line leaves out the hyperfine field of that order, which would split it.", "The remaining notes are on the crystal's structure and ground state.", "In our tests on oxides, the gap in r²SCAN with a U missed measured ones by 0.5 eV on average, and was about as often too wide as too narrow.", "r²SCAN+U can choose the wrong magnetic order, or give one to a crystal that really has none."], "caution": "Some of these results are doubtful; see the notes after them.", "values": {"sites": {"Sr": {"Vzz_1e21_V_per_m2": -1.69, "asymmetry": 0.84, "isotope": "87Sr", "quadrupole_coupling_size_MHz": 12.5, "highest_NQR_line_MHz": 1.95}, "La": {"Vzz_1e21_V_per_m2": -3.68, "asymmetry": 0.89, "isotope": "139La", "quadrupole_coupling_size_MHz": 18.3, "highest_NQR_line_MHz": 3.59}, "Co": {"Vzz_1e21_V_per_m2": 11.8, "asymmetry": 0.25, "Vzz_axis": "at 52° to its shortest bond (to O)", "isotope": "59Co", "quadrupole_coupling_size_MHz": 120, "highest_NQR_line_MHz": 25.5}, "Fe": {"Vzz_1e21_V_per_m2": -0.43, "asymmetry": 0.55}, "O1": {"Vzz_1e21_V_per_m2": 10.6, "asymmetry": 0.3, "isotope": "17O", "quadrupole_coupling_size_MHz": 6.55, "highest_NQR_line_MHz": 1.93}, "O2": {"Vzz_1e21_V_per_m2": 11.2, "asymmetry": 0.21, "isotope": "17O", "quadrupole_coupling_size_MHz": 6.93, "highest_NQR_line_MHz": 2.06}, "O3": {"Vzz_1e21_V_per_m2": 10.8, "asymmetry": 0.37, "isotope": "17O", "quadrupole_coupling_size_MHz": 6.7, "highest_NQR_line_MHz": 1.96}, "O4": {"Vzz_1e21_V_per_m2": 10.8, "asymmetry": 0.15, "isotope": "17O", "quadrupole_coupling_size_MHz": 6.7, "highest_NQR_line_MHz": 2.0}}}, "structure": {"cell": {"a": 9.417, "b": 5.428, "c": 5.477, "beta": 125.46}, "sites": [["Sr", "2a", 0, 0, 0], ["La", "2a", 0.4993, 0, 0.4966], ["Co", "2a", 0.75, 0, 0.2497], ["Fe", "2a", 0.2496, 0, 0.7493], ["O", "2a", 0.5025, 0, 0.9518], ["O", "2a", 0.9969, 0, 0.5355], ["O", "4b", 0.2261, 0.2569, 0.4754], ["O", "4b", 0.2732, 0.2499, 0.0308]], "relaxed_in": "r²SCAN+U (U = 2.3 eV on Co and 2.5 eV on Fe)", "starting_structure": "a calculated one from the Materials Project"}, "ground_state": {"method": "r²SCAN+U", "program": "dft", "energy_above_hull_meV_per_atom": 2, "magnetic_order": "ferromagnetic"}, "notes_on_the_results": {"notes": ["By Löwdin's projections, Co's d orbitals hold 7.06 electrons, and dxy + dx²−y² − (dxz + dyz)/2 − dz² is +0.41, with z along the axis of Vzz. These counts move charge from anions to cations, so they compare only between sites with like neighbours, and to about 0.03 electron. A positive imbalance makes Vzz more positive, but uneven p orbitals, which aren't counted, often outweigh it.", "Where the asymmetry is near 1, Vzz's sign and axis say little.", "The remaining notes are on the crystal's structure and ground state.", "The crystal's relaxation began in space group R3m with 20 atoms in the primitive cell, and didn't keep that symmetry.", "The electrons with a U may settle in several states, and this is the lowest that a search found in this cell."]}, "run_times": {"this_property": ["r²SCAN+U single point with electric field gradients (80 atoms, 64 k-points, spin-polarised): 18 min on 16 vCPUs (AMD EPYC).", "r²SCAN+U single point (80 atoms, 64 k-points, spin-polarised): 11 min on 32 vCPUs (AMD EPYC).", "Together these used 11 vCPU-hours."]}}